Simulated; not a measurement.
{"formula": "Zr6CrSn2", "space_group": "P-62m", "property": "plasma frequency and Fermi velocity", "method": {"name": "r²SCAN", "program": "The DFT code and BoltzTraP2 26.3.1", "known_error": "In our tests on 28 metals, its plasma frequencies missed the measured ones by 13% in the median and were mostly too high, most of all in the magnets Fe and FeSn, at 1.7 and 2.6 times the measured."}, "notes": ["BoltzTraP2 interpolated the bands from 258 irreducible k-points. The sums over the Fermi surface are at 300 K, without spin–orbit coupling, averaged over magnetic domains. The plasma frequency is Drude's, unscreened. All electrons are taken to have one mean free path λ, which isn't calculated. Correlations that make electrons heavier are left out.", "These are the figures of the magnetic order that is given, and can change much with that order.", "The remaining notes are on the crystal's structure and ground state.", "r²SCAN puts the magnetic metals Cr, Fe and Co too low in energy beside many of their compounds, so one that has been made can seem unstable, most of all where that element is among its competing phases.", "r²SCAN can give a metal moments that are too large, or that the real one lacks, and can choose the wrong order."], "caution": "The crystal's structure or ground state is in some doubt; see the notes after the results.", "values": {"plasma_frequency_eV": 1.95, "rms_fermi_velocity_1e5_m_per_s": 2.16, "resistivity_times_mean_free_path_1e-16_ohm_m2": 29.4, "lowest_plasma_frequency_eV": 1.41, "highest_plasma_frequency_eV": 2.73, "resistivity_times_mean_free_path_along_best_axis_1e-16_ohm_m2": 15.7, "resistivity_times_mean_free_path_along_worst_axis_1e-16_ohm_m2": 52.5}, "structure": {"cell": {"a": 7.927, "c": 3.669}, "sites": [["Zr", "3f", 0.3932, 0, 0], ["Zr", "3g", 0.7493, 0, 0.5], ["Cr", "1a", 0, 0, 0], ["Sn", "2d", "1/3", "2/3", 0.5]], "relaxed_in": "r²SCAN", "starting_structure": "a calculated one from the Alexandria database"}, "ground_state": {"method": "r²SCAN", "program": "dft", "energy_above_hull_meV_per_atom": 48, "magnetic_order": "antiferromagnetic"}, "notes_on_the_results": {"notes": ["The plasma frequency is 1.41 eV in the ab plane and 2.73 along c, with a root mean square of 1.95. On their own k-mesh, these sums have 0.70 states per eV and atom at the Fermi level.", "The resistivity times λ is 52.5 × 10⁻¹⁶ Ω m² in the ab plane and 15.7 along c, with a harmonic mean of 29.4.", "The remaining notes are on the crystal's structure and ground state.", "A non-collinear magnetic order, of which none was calculated, is likely to be lower.", "Against the structure on which the magnetic orders were first compared, the lowest one's relaxation strains the crystal by up to 2.5% and shifts atoms by up to 0.06 Å."]}, "run_times": {"this_property": ["r²SCAN single point with band energies, 5 runs (18 atoms, 240 k-points, spin-polarised): from 79 s (bands at 40 k-points) to 4.3 min (bands at 320 k-points) on 16 vCPUs (AMD EPYC), summing to 13 min.", "BoltzTraP2, band interpolation and Boltzmann transport, 3 runs (18 atoms): from 4 s (20 bands, 40 irreducible k-points) to 7 s (22 bands, 258 irreducible k-points) on 4 vCPUs (AMD EPYC), summing to 15 s.", "Together these used 3.6 vCPU-hours."]}}